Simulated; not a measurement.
{"film": "amorphous In–Zn oxide (In:Zn = 1:2)", "defect": "one added H", "series": "Added H atoms in amorphous In–Zn oxide (In:Zn = 1:2), from site to site", "method": "Plane-wave PAW DFT in our DFT code, at the one k-point (¼, ¼, ¼) and at the film's own fixed lattice. r²SCAN found the structures, with the middle of a smooth cutoff at 330 eV in the searches and then at 540 eV. HSE06, DD-PBE0 and HISS are single points at those structures, at 510 eV. DD-PBE0 has 1/ε∞ = 0.249 of exact exchange, by the film's calculated ε∞, and HISS is a double range-separated hybrid. An even number of electrons was relaxed without spin, and then tested for a lower magnetic state in r²SCAN, but in the hybrids only at saddles with a narrow gap. \"HSE06, relaxed\" is no single point, but has each structure converged again in HSE06. At each charge DFT relaxed starting structures about the site, and for a full shell that stayed there a learned potential proposed more. The lowest form at the site was taken, which needn't be the lowest in the cell. Where hops were searched, it then settled, step by step, into any lower minimum that it reaches with its electrons kept, either over less than 0.2 eV or, if that minimum is no hop away, by a way no higher than its lowest hop. Values are for the settled form unless they say otherwise. H was searched throughout one sphere, of radius 3.5 Å about an O, so its forms lie at different places. At +1 it's a hydroxyl. At −1 it was searched as H⁻ on metal, and separately as a hydroxyl beside two electrons that metals trap within 4.2 Å of the H, and a level takes the lower of those in each method unless it says otherwise. That second search mostly began by drawing two metals together as the O between them made way. It had no learned potential, hops or settling, so how fast its form arises is unknown, and charge 0 wasn't started from it. A hop moves an O or H by over 1.5 Å to another site, or changes what an H is bonded to. It keeps any trapped electrons at every minimum and saddle on its way, and in r²SCAN has a barrier back of at least 0.15 eV. Its barrier is r²SCAN's highest saddle over the start, with no zero-point energy or correction for images. Where it has several, those within 0.1 eV of that one were tested too, and some lower ones, as where its prefactor is large. Its rate adds the waiting time over any of them that lengthens the wait by a quarter or more in some method. An untested one may still be the slowest. A rate is along that one way, and counts no time in any minimum but the start. A hop's end may fall further. A single hop may be undone, so these aren't the activation energies of diffusion. Climbing-image nudged elastic bands (NEBs) ran towards the likeliest neighbouring minima. A saddle was sought at each hump, and any that converged was relaxed down both sides, until saddles, or NEBs with no hump, joined the two ends, or a few rounds had run. The lowest hops found are given, with each sort of end in turn. Rates are from harmonic transition-state theory with quantum modes and no thermal expansion, times Skodje and Truhlar's tunnelling factor for a parabolic barrier. A prefactor is one saddle's rate divided by exp(−barrier/kT), so it includes the zero-point energy, which the barrier leaves out. Every method's rate has r²SCAN's prefactor, in which any other mode within 15 cm⁻¹ of zero counts as 15. The modes are the whole cell's, at the lower cutoff. Structures and charges are r²SCAN's. In, Ga and Zn count as bonded to O within 2.65, 2.35 and 2.5 Å, and to H within 2.45, 2.2 and 2.25. A bond to O is broken or made if it passes that by 0.15 Å on both sides. Coordinates are in Å from the O, the vacant site, the H or the middle of two H.", "film's_making": "The film is modelled by 7 cubic, periodic and stoichiometric cells of 156 atoms, with no surface and no hydrogen of their own. A learned potential cooled each from a melt, at 10 K/ps from 1,900 to 700 K, at no pressure. 1 more of this film's cells was dropped for beginning to crystallise. r²SCAN relaxed the cells to zero pressure, though a cube keeps a shear stress of about 1 GPa, and aged them: it put a vacancy (neutral, and +2) or a proton at each O, or a hydride beside each metal atom, relaxed, undid that and relaxed again, and kept any form that was over 0.04 eV lower with no O–O or metal–metal bond. A wider search can still find lower ones. A sputtered or ALD film isn't made so, and its structure may differ.", "known_errors": "At 34 sites r²SCAN's search was repeated with twice the effort and another seed. Of their 50 lowest barriers, 37 stayed within 0.05 eV. The rest moved by a median of 24%, and three several-fold, mostly as the defect began in another form. At the full cutoff and with opposite finite differences, 12 hops' r²SCAN prefactors moved by 0.08 of a decade (root mean square; 20%), but the harmonic approximation itself wasn't tested. Converged again in cells eight times as large, in r²SCAN at the lower cutoff, 61 barriers moved by 0.10 eV (root mean square; 12% of their mean), and most where the defect rearranges the film widely. Nine more had saddles whose filled level lay over r²SCAN's conduction edge or within 0.3 eV of it, and at least four of those ionised. Even with their electrons kept at the defect, the nine fell by 25% on average (17% in HSE06 at those structures), and two by over 75%. At the same structures, 31 r²SCAN barriers differed in VASP by 0.05 eV (root mean square; 6%). Against the RPA at the same structures, 36 barriers of defects with H were on average 12% lower in r²SCAN, and 7 to 8% in HSE06 and DD-PBE0, while HISS's scattered by 12%. For 24 of bare vacancies, the root mean square difference was 5% in HSE06 and DD-PBE0, 10% in r²SCAN and 14% in HISS. ", "lab_check": "We found no measurement of single hops in a film, or of H⁻'s, so only H⁺'s long-range diffusion was tested. For H⁺ in crystalline In₂O₃, HSE06's diffusivity at 450 °C was 6 times the measured one, within our bar of 30 times, but its activation energy was 44% (0.21 eV) too high, which misses our bar of 25%. In amorphous InGaZnO₄, HSE06's diffusivity (a geometric mean of eight cells) was off from four measured ones by a factor of 12 (from the logarithms' root mean square), within the bar of 30, being about 12 times too low at 100 °C and 19 times too high at 400. Its activation energy was 54% (0.44 eV) over the slope through those four, which misses the bar of 25%, and the other methods' were 46 to 68% over. The search was widened after the first comparison, in which HSE06 had a factor of 14 and 61%. The four are from one study, by way of a later paper's figure, of films rich in H whose ratio we took to be 1:1:1, and don't lie on one line: deuterium's slope up to 200 °C is 0.89 eV, and H's from 300 °C is 1.29. In crystalline ZnO, where we set no bar as measured slopes disagree, HSE06's diffusivity at 300 °C was about 85 times two measured ones, which traps may lower. Models of films' anneals and transistors' drift that were built on like calculations have missed their tests against measurements.", "cell": {"atoms": "In24 Zn48 O84", "side_Å": 12.53, "film's_density_g/cm³": 6.17}, "site": "cell 2, site 96, an O that was chosen at random, apart from its cell's others", "charges": [{"charge": "+1", "start": {"hydrogen_is": "a hydroxyl", "hydrogen": [{"nearest_O_Å": 1.014, "next_O_Å": 1.56, "between_those_O_Å": 2.56, "nearest_O's_metals": "Zn at 1.99 Å (4 O), Zn at 2.05 Å (5 O), In at 2.12 Å (5 O)", "Bader_charge_e": 0.64}]}, "search": "32 relaxations at neighbouring places, 59 NEBs and 61 saddles", "hops": [{"hop": "the proton moves to another O", "saddles_on_the_way": 4, "at_the_highest": "a rearrangement on the way", "H_moves_Å": [0.56], "film's_change": {"furthest_move": "O by 1.37 Å", "move_over_0.5_Å": "2 O", "bonds_broken": "1 In–O and 3 Zn–O", "bonds_made": "4 In–O and 1 Zn–O"}, "saddle": {"its_unstable_mode_moves_most": "In", "hydrogen": [{"nearest_O_Å": 0.989, "next_O_Å": 1.7, "between_those_O_Å": 2.65, "nearest_O's_metals": "Zn at 1.97 Å (4 O), In at 2.08 Å (5 O)", "Bader_charge_e": 0.62}], "moving_O's_metals": "Zn at 1.88 Å (4 O), Zn at 1.96 Å (4 O), Zn at 1.97 Å (4 O)", "atoms_within_3.5_Å_of_the_moving_O_xyz": "O 0.00 0.00 0.00; Zn -0.08 -0.14 -1.88; Zn 0.55 -1.41 1.25; Zn -0.69 1.81 0.36; In -2.53 -1.17 -0.04; O -1.29 -2.18 1.23; O -1.91 1.91 -1.15; O -2.03 -0.75 -2.11; O -1.29 2.02 2.26; O 1.09 -0.75 3.01; Zn 1.33 -2.65 -1.45; O 0.79 3.21 0.06; O 1.04 -3.16 0.38; O 1.83 1.14 -2.65; O 0.54 -1.65 -2.95", "imaginary_wavenumber_cm⁻¹": 82}, "end": {"hydrogen_is": "a hydroxyl", "hydrogen": [{"nearest_O_Å": 1.015, "next_O_Å": 1.64, "between_those_O_Å": 2.59, "nearest_O's_metals": "Zn at 2.11 Å (4 O), In at 2.12 Å (5 O), In at 2.24 Å (6 O)", "Bader_charge_e": 0.64}]}, "end_over_the_start_eV": {"r²SCAN": 0.69, "HSE06": 0.83, "DD-PBE0": 0.83, "HISS": 1.01, "HSE06, relaxed": 0.83}, "barrier_eV": {"r²SCAN": 0.85, "HSE06": 0.93, "DD-PBE0": 0.93, "HISS": 1.0}, "barrier's_range_across_methods": {"eV": 0.15, "percent_of_their_mean": 16}, "zero-point_change_eV": -0.03, "rates": {"100 °C": {"prefactor_THz": 50.0, "log10_of_the_rate_per_second": {"r²SCAN": 2.2, "HSE06": 1.1, "DD-PBE0": 1.2, "HISS": 0.1}, "range_in_decades": 2.1, "H's_rate_over_D's": 0.9}, "250 °C": {"prefactor_THz": 51.0, "log10_of_the_rate_per_second": {"r²SCAN": 5.5, "HSE06": 4.7, "DD-PBE0": 4.8, "HISS": 4.0}, "range_in_decades": 1.5, "H's_rate_over_D's": 0.9}, "400 °C": {"prefactor_THz": 53.0, "log10_of_the_rate_per_second": {"r²SCAN": 7.3, "HSE06": 6.8, "DD-PBE0": 6.8, "HISS": 6.2}, "range_in_decades": 1.1, "H's_rate_over_D's": 0.9}}, "notes": ["At the saddle, relaxing in HSE06 led to another structure, with a move of 1.3 Å, so that has no value.", "In HISS there is little or no barrier back, so the end wouldn't last."]}, {"hop": "the proton moves to another O", "saddles_on_the_way": 2, "at_the_highest": "H turns on its O", "H_moves_Å": [2.69], "film's_change": {"furthest_move": "In by 1.20 Å", "move_over_0.5_Å": "2 In, 4 O and 2 Zn", "bonds_broken": "3 In–O and 2 Zn–O", "bonds_made": "4 In–O and 1 Zn–O"}, "saddle": {"its_unstable_mode_moves_most": "H", "hydrogen": [{"nearest_O_Å": 0.967, "next_O_Å": 2.25, "between_those_O_Å": 3.17, "nearest_O's_metals": "Zn at 1.97 Å (4 O), In at 2.08 Å (5 O)", "Bader_charge_e": 0.57}], "atoms_within_3.5_Å_of_the_moving_H_xyz": "H 0.00 0.00 0.00; O -0.44 0.84 -0.19; Zn -0.03 -0.39 2.05; O 0.37 -1.99 0.97; O 1.68 0.68 1.46; In -1.33 0.45 -2.04; Zn -1.60 1.85 1.04; O -2.03 -1.51 -1.23; O -2.16 -0.96 1.65; Zn 1.35 -2.61 -0.55; Zn 2.71 1.32 -0.45; O 0.08 -0.48 -3.16; In -1.92 -2.79 0.64; O -0.14 3.25 1.28", "imaginary_wavenumber_cm⁻¹": 209}, "end": {"hydrogen_is": "a hydroxyl", "hydrogen": [{"nearest_O_Å": 1.012, "next_O_Å": 1.59, "between_those_O_Å": 2.6, "nearest_O's_metals": "Zn at 2.03 Å (4 O), In at 2.15 Å (6 O), In at 2.17 Å (6 O)", "Bader_charge_e": 0.62}]}, "end_over_the_start_eV": {"r²SCAN": 0.52, "HSE06": 0.56, "DD-PBE0": 0.56, "HISS": 0.6}, "barrier_eV": {"r²SCAN": 1.06, "HSE06": 1.05, "DD-PBE0": 1.05, "HISS": 1.1, "HSE06, relaxed": 1.04}, "barrier's_range_across_methods": {"eV": 0.06, "percent_of_their_mean": 6}, "zero-point_change_eV": -0.04, "rates": {"100 °C": {"prefactor_THz": 250.0, "log10_of_the_rate_per_second": {"r²SCAN": 0.0, "HSE06": 0.2, "DD-PBE0": 0.2, "HISS": -0.5, "HSE06, relaxed": 0.4}, "range_in_decades": 0.9, "H's_rate_over_D's": 1.0}, "250 °C": {"prefactor_THz": 280.0, "log10_of_the_rate_per_second": {"r²SCAN": 4.2, "HSE06": 4.3, "DD-PBE0": 4.3, "HISS": 3.8, "HSE06, relaxed": 4.4}, "range_in_decades": 0.6, "H's_rate_over_D's": 1.0}, "400 °C": {"prefactor_THz": 310.0, "log10_of_the_rate_per_second": {"r²SCAN": 6.5, "HSE06": 6.6, "DD-PBE0": 6.6, "HISS": 6.2, "HSE06, relaxed": 6.7}, "range_in_decades": 0.5, "H's_rate_over_D's": 1.1}}, "notes": ["At the end, relaxing in HSE06 led to another structure, with a move of 1.1 Å, so that has no value."]}, {"hop": "the proton moves to another O", "saddles_on_the_way": 2, "at_the_highest": "H turns on its O", "H_moves_Å": [3.73], "film's_change": {"furthest_move": "O by 1.40 Å", "move_over_0.5_Å": "8 O, 4 Zn and 2 In", "bonds_broken": "3 In–O and 4 Zn–O", "bonds_made": "3 In–O and 3 Zn–O"}, "saddle": {"its_unstable_mode_moves_most": "H", "hydrogen": [{"nearest_O_Å": 0.969, "next_O_Å": 2.24, "between_those_O_Å": 3.19, "nearest_O's_metals": "Zn at 1.99 Å (4 O), In at 2.27 Å (6 O)", "Bader_charge_e": 0.58}], "atoms_within_3.5_Å_of_the_moving_H_xyz": "H 0.00 0.00 0.00; O -0.25 0.52 0.78; O 0.14 -1.55 -1.62; In -1.80 -1.11 -1.16; O -1.29 0.91 -1.94; Zn 2.50 0.09 1.00; O 2.65 -0.23 -0.84; Zn -1.58 0.73 2.25; In 0.36 2.70 0.84; Zn 2.01 1.16 -1.99; O 1.12 2.68 -1.12; O 1.53 -0.45 2.81"}, "end": {"hydrogen_is": "a hydroxyl", "hydrogen": [{"nearest_O_Å": 0.971, "next_O_Å": 1.98, "between_those_O_Å": 2.79, "nearest_O's_metals": "In at 2.29 Å (5 O), In at 2.37 Å (6 O), In at 2.46 Å (6 O), In at 2.57 Å (6 O)", "Bader_charge_e": 0.56}]}, "end_over_the_start_eV": {"r²SCAN": 0.48, "HSE06": 0.52, "DD-PBE0": 0.51, "HISS": 0.57}, "barrier_eV": {"r²SCAN": 1.5, "HSE06": 1.58, "DD-PBE0": 1.57, "HISS": 1.74, "HSE06, relaxed": 1.57}, "barrier's_range_across_methods": {"eV": 0.24, "percent_of_their_mean": 15}, "notes": ["At the end, relaxing in HSE06 led to another structure, with a move of 0.6 Å, so that has no value.", "It has no rates, as the start or the saddle has another imaginary mode, or the saddle none."]}], "notes": ["The search ended while the defect was still finding lower forms, so few of this one's hops were tried."]}, {"charge": "−1", "start": {"hydrogen_is": "H on metal", "hydrogen": [{"nearest_O_Å": 2.53, "its_metals": "Zn at 1.69 Å (4 O), Zn at 1.82 Å (3 O), In at 2.13 Å (4 O)", "Bader_charge_e": -0.45}]}, "search": "22 relaxations at neighbouring places, 13 NEBs and 19 saddles", "ionising": "It can give electrons to the conduction band, as it becomes a hydroxyl. In r²SCAN the lowest such way found has its top 0.98 eV over the start. That is only an upper bound, and has no rate, since the band lies well over its true edge at this k-point.", "hops": [{"hop": "H moves among the metals", "saddles_on_the_way": 2, "H_moves_Å": [2.66], "film's_change": {"furthest_move": "O by 1.04 Å", "move_over_0.5_Å": "2 O", "bonds_made": "1 Zn–O"}, "saddle": {"its_unstable_mode_moves_most": "H", "hydrogen": [{"nearest_O_Å": 2.418, "its_metals": "Zn at 1.63 Å (3 O)", "Bader_charge_e": -0.44}], "atoms_within_3.5_Å_of_the_moving_H_xyz": "H 0.00 0.00 0.00; Zn -0.68 -1.00 -1.10; Zn -0.56 1.82 1.30; O 0.76 2.29 -0.10; In 2.08 1.04 -1.02; O 0.95 -1.97 1.47; Zn -0.94 -2.21 1.35; O -2.41 -0.17 -1.36; O 0.70 -2.19 -1.84; Zn 1.96 -2.29 -0.25; O -1.53 -2.74 -0.40; O 3.08 -0.68 -0.49; O 2.26 0.92 2.06; Zn -0.32 2.96 -1.56; In 0.94 -0.05 3.28", "imaginary_wavenumber_cm⁻¹": 184}, "end": {"hydrogen_is": "H on metal", "hydrogen": [{"nearest_O_Å": 2.527, "its_metals": "Zn at 1.72 Å (4 O), In at 1.92 Å (4 O)", "Bader_charge_e": -0.45}]}, "end_over_the_start_eV": {"r²SCAN": 0.52, "HSE06": 0.59, "DD-PBE0": 0.59, "HISS": 0.7, "HSE06, relaxed": 0.57}, "barrier_eV": {"r²SCAN": 0.7, "HSE06": 0.8, "DD-PBE0": 0.79, "HISS": 0.88}, "barrier's_range_across_methods": {"eV": 0.18, "percent_of_their_mean": 23}, "zero-point_change_eV": -0.05, "rates": {"100 °C": {"prefactor_THz": 71.0, "log10_of_the_rate_per_second": {"r²SCAN": 4.4, "HSE06": 3.1, "DD-PBE0": 3.2, "HISS": 1.9}, "range_in_decades": 2.5, "H's_rate_over_D's": 1.4}, "250 °C": {"prefactor_THz": 59.0, "log10_of_the_rate_per_second": {"r²SCAN": 7.0, "HSE06": 6.1, "DD-PBE0": 6.1, "HISS": 5.3}, "range_in_decades": 1.8, "H's_rate_over_D's": 1.3}, "400 °C": {"prefactor_THz": 55.0, "log10_of_the_rate_per_second": {"r²SCAN": 8.5, "HSE06": 7.8, "DD-PBE0": 7.8, "HISS": 7.1}, "range_in_decades": 1.4, "H's_rate_over_D's": 1.3}}, "notes": ["At the saddle, relaxing in HSE06 led to another structure, with a move of 0.5 Å, so that has no value."]}, {"hop": "H moves among the metals", "saddles_on_the_way": 2, "H_moves_Å": [3.63], "film's_change": {"furthest_move": "O by 0.70 Å", "move_over_0.5_Å": "2 O", "bonds_broken": "1 In–O", "bonds_made": "2 Zn–O"}, "saddle": {"its_unstable_mode_moves_most": "H", "hydrogen": [{"nearest_O_Å": 2.211, "its_metals": "In at 1.77 Å (4 O), Zn at 2.24 Å (4 O)", "Bader_charge_e": -0.37}], "atoms_within_3.5_Å_of_the_moving_H_xyz": "H 0.00 0.00 0.00; In -0.11 0.88 1.53; O -0.47 -2.05 -0.68; Zn 2.15 0.51 -0.37; O 1.15 2.22 0.27; In 0.60 -2.31 1.08; O -0.37 -1.06 2.53; Zn -2.26 -1.54 -0.57; O 2.43 -1.39 0.28; Zn 0.68 -1.67 -2.16; O 1.71 0.03 -2.26; Zn -1.85 2.44 -0.36; O -1.06 2.11 -2.08; O -1.88 1.94 1.65; O -3.21 -0.88 0.93; In 0.78 1.79 -2.90", "imaginary_wavenumber_cm⁻¹": 188}, "end": {"hydrogen_is": "H on metal", "hydrogen": [{"nearest_O_Å": 2.235, "its_metals": "Zn at 1.70 Å (4 O), In at 1.87 Å (4 O), In at 2.42 Å (5 O)", "Bader_charge_e": -0.44}]}, "end_over_the_start_eV": {"r²SCAN": 0.65, "HSE06": 0.67, "DD-PBE0": 0.68, "HISS": 0.84, "HSE06, relaxed": 0.67}, "barrier_eV": {"r²SCAN": 0.83, "HSE06": 0.85, "DD-PBE0": 0.85, "HISS": 1.0, "HSE06, relaxed": 0.86}, "barrier's_range_across_methods": {"eV": 0.17, "percent_of_their_mean": 19}, "zero-point_change_eV": -0.07, "other_saddles_that_slow_it": [{"over_r²SCAN's_highest_eV": {"r²SCAN": -0.01, "HSE06": -0.02, "DD-PBE0": -0.02, "HISS": -0.07}, "imaginary_wavenumber_cm⁻¹": 163, "zero-point_change_eV": -0.01, "prefactor_THz": {"100 °C": 6.5, "250 °C": 7.4, "400 °C": 8.0}}], "rates": {"100 °C": {"prefactor_THz": 32.0, "log10_of_the_rate_per_second": {"r²SCAN": 1.7, "HSE06": 1.4, "DD-PBE0": 1.4, "HISS": -0.2, "HSE06, relaxed": 1.3}, "range_in_decades": 1.9, "H's_rate_over_D's": 1.0}, "250 °C": {"prefactor_THz": 25.0, "log10_of_the_rate_per_second": {"r²SCAN": 4.9, "HSE06": 4.7, "DD-PBE0": 4.7, "HISS": 3.5, "HSE06, relaxed": 4.6}, "range_in_decades": 1.3, "H's_rate_over_D's": 1.1}, "400 °C": {"prefactor_THz": 23.0, "log10_of_the_rate_per_second": {"r²SCAN": 6.6, "HSE06": 6.5, "DD-PBE0": 6.5, "HISS": 5.6, "HSE06, relaxed": 6.4}, "range_in_decades": 1.0, "H's_rate_over_D's": 1.1}}, "notes": ["Its rates, and H's over D's (in r²SCAN), count the other saddle given too, while the barrier and the prefactor beside them are those of r²SCAN's highest alone. A height over it is from single points at both saddles, as the search left them, with spin tested only at a narrow gap. Relaxed HSE06 takes HSE06's."]}]}], "note_on_the_runs": "A run of rough relaxations has up to four, with the time of all and the steps of the longest.", "run_times": ["rough r²SCAN relaxations of a search, in our DFT code, 15 runs (157 atoms): 144 to 754 s each on 4 vCPUs (AMD EPYC, Intel Xeon).", "rough r²SCAN bands, with their saddles and descents, in our DFT code, 68 runs (157 atoms): 55 to 3,578 s each on 8 vCPUs (AMD EPYC, Intel Xeon).", "rough r²SCAN bands, with their saddles and descents, in our DFT code, 4 runs (157 atoms): 903 to 3,824 s each on 4 vCPUs (AMD EPYC, Intel Xeon).", "r²SCAN saddle search and single point, in our DFT code, 6 runs (157 atoms): 175 to 1,652 s each on 8 vCPUs (AMD EPYC, Intel Xeon).", "single points in HSE06, DD-PBE0, HISS, with the search for lower states, in our DFT code, 10 runs (157 atoms): 39 to 60 s each on one H100.", "HSE06 saddle search and single point, in our DFT code, 5 runs (157 atoms): 26 to 53 s each on one H100.", "r²SCAN relaxation and single point, in our DFT code, 5 runs (157 atoms): 148 to 585 s each on 8 vCPUs (AMD EPYC, Intel Xeon).", "HSE06 relaxation and single point, in our DFT code, 5 runs (157 atoms): 22 to 35 s each on one H100.", "the whole cell's rough r²SCAN force constants, by finite differences, in our DFT code, 10 runs (157 atoms): 149 to 207 s each on one H100.", "single points in r²SCAN, HSE06, DD-PBE0, HISS, with the search for lower states, in our DFT code, 5 runs (157 atoms): 37 to 59 s each on one H100."]}